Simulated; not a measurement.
{"formula": "MgTiZn2", "space_group": "P4/mmm", "property": "surface energy and work function", "of": {"face": "(1 1 1)", "termination": "MgTiZn2, with MgTiZn2 at 2.27 Å beneath it as cut"}, "method": {"name": "r²SCAN on a slab", "program": "dft", "known_error": "In our r²SCAN tests on four faces of Fe and Ni, work functions were 0.25 to 1.0 eV too low, and Fe's mean surface energy matched measurement; other magnets' are untested."}, "notes": ["The slab was started in the crystal's magnetic order, and no other was tried at the face.", "The surface stress is rough: in our test on one face of a metal, it went from 0.8 to 1.9 N/m with the mesh and the thickness.", "The moments are sizes, for each element's outermost atoms, however deep those lie. Each is within a sphere whose radius is about 0.4 of its atom's shortest bond, so a change in that bond at the face changes the value by that alone.", "The slab is bare and stoichiometric. A learned potential (PET-OMat) chose its cut and starting positions, from which r²SCAN relaxed it. A reconstruction may have been missed, and no other thickness was tried."], "caution": "The crystal's structure or ground state is in some doubt; see the notes after the results.", "values": {"surface_energy_J_per_m2": 1.37, "work_function_eV": 3.94, "tensile_surface_stress_averaged_over_directions_N_per_m": 0.6, "outer_atoms_move_out_from_slab_middle_A": {"Ti": -0.2, "Zn": -0.01, "Mg": 0.31}, "moment_within_spheres_of_topmost_atoms_μB": {"Ti": 1.06}, "their_moment_within_spheres_in_the_crystal_μB": {"Ti": 0.35}}, "structure": {"cell": {"a": 4.375, "c": 3.336}, "sites": [["Mg", "1a", 0, 0, 0], ["Ti", "1c", 0.5, 0.5, 0], ["Zn", "2e", 0, 0.5, 0.5]], "relaxed_in": "r²SCAN", "starting_structure": "a calculated one from the Alexandria database", "slab": {"atoms": 40, "thickness_A": 11.3, "surface_cell": {"a": 5.5, "b": 10.34, "gamma": 98.1}}}, "ground_state": {"method": "r²SCAN", "program": "dft", "energy_above_hull_meV_per_atom": 59, "magnetic_order": "antiferromagnetic", "kind_of_order_is_decided_in_this_method": false}, "notes_on_the_results": {"notes": ["The cut breaks 14.2 Mg–Zn (2.75 Å), 14.2 Ti–Zn (2.75 Å), 7.1 Mg–Ti (3.09 Å), 7.1 Zn–Zn (3.09 Å) and 3.6 Ti–Ti (3.34 Å) bonds per nm², for the two new faces together.", "The remaining notes are on the crystal's structure and ground state.", "The magnetic order is undecided, since the lowest states are too close to rank with confidence. Only some starts reach its moments, and DFT often gives such a metal moments that the real one lacks, so this one's may not be real."]}, "run_times": {"this_property": ["The learned potential PET-OMat, first guess at the structure, which DFT may not use (8 atoms): 8 s on 4 vCPUs (AMD EPYC).", "The learned potential PET-OMat, screening and relaxations of candidate slabs, 3 runs (at most 96 atoms): from 41 s (1 face) to 2.3 min (13 faces) on 16 vCPUs (AMD EPYC), summing to 3.7 min.", "r²SCAN relaxation in a fixed cell, 4 runs (spin-polarised, cell with vacuum): from 32 s (16 atoms, 99 k-points, 4 steps) to 5.7 min (32 atoms, 45 k-points, 5 steps) on 16 vCPUs, summing to 11 min.", "r²SCAN single point, 7 runs (spin-polarised): from 23 s (8 atoms, 1,768 k-points) to 3.9 min (32 atoms, 91 k-points, cell with vacuum) on 16 vCPUs, summing to 11 min.", "Together these used 6.9 vCPU-hours.", "These runs were for 4 cuts of its faces together."]}}